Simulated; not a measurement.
{"material": "amorphous Ga₀.₈Sc₀.₂O₁.₅ on 4H-SiC", "family": "amorphous insulators on GaN and silicon carbide", "design": {"channel": "4H-SiC", "host": "Ga", "guest": "Sc", "share": 0.2, "nitrogen": 0}, "what": "one periodic stack of amorphous Ga₀.₈Sc₀.₂O₁.₅ and 4H-SiC(0001), with two interfaces", "formula": "Ga35Sc9C120H24O78Si120", "method": "Quenched from the melt with the learned potential PET-MAD, and partly relaxed in r²SCAN with the channel's inner planes held. The barriers use this stack's line-up, HSE06 edges for the channel, and dielectric-dependent PBE0 edges for the vibrating glass. The channel is two mirrored halves, whose backs are capped with hydrogen and face each other across a gap.", "check_against_measurements": {"summary": "Barriers for holes were compared with 18 photoemission values from three groups, mostly of simple oxides on GaN. A change of insulator within one group's values was 0.63 eV off, against 1.03 eV for predicting no change, but among the metal oxides alone it was hardly better than predicting no change. Barriers for electrons failed the same check (1.6 eV off, no better than no change), and oxynitrides, the interface's own dipole and the other properties are unchecked.", "properties": {"barrier for holes": {"bar": "missed, with an error in a change of 0.63 eV, where 0.5 was allowed and predicting no change gives 1.03", "least_change_taken_as_resolved": "0.65 eV"}}, "failed": {"barrier for electrons": "an error in a change of 1.63 eV, against a bar of 0.50 and 1.60 for predicting no change"}}, "known_limit": "Against 12 measured cases on GaN and SiC, ten of this method's conduction edges were within about 0.8 eV, as often high as low. MgO's was about 3 eV too low, and that of an oxide of Al and Ti 1.5 eV too high. So a change in the barrier for electrons between insulators was no better than predicting none.", "caveats": ["By our own rule, a cell is partly crystallised if its cations' strongest Bragg peak is over half a perfect crystal's. Glassy ones have 0.15 to 0.4 of it, and some lie between.", "The hybrid's gaps of these glasses can miss those of real films by about 2 eV either way. Silica's is 9.9 eV against a measured 8.9 (Afanas'ev and Stesmans, 2000), and MgO's barriers on GaN are 2.3 eV for holes and 0.1 for electrons, against a measured 1.2 and 2.8 (Supardan and colleagues, 2019)."], "quench_ps": 14.1, "partly_crystallised": false, "strongest_bragg_peak_of_the_cations": 0.298, "barriers_ev": {"electrons": -0.999, "holes": 3.009}, "r2scan_gap_at_one_k_point_ev": 1.715, "largest_force_left_ev_angstrom": 0.053, "structure_from_learned_potential": {"lattice_angstrom": [[9.228, 5.328, 0.0], [-9.228, 5.328, 0.0], [0.0, 0.0, 44.795]], "sites_fractional": [["Si", 0.9966, 0.5009, 0.6121], ["Si", 0.1646, 0.8328, 0.6106], ["Si", 0.0017, 0.0031, 0.6109], ["Si", 0.1658, 0.3336, 0.6133], ["Si", 0.3324, 0.6698, 0.6132], ["Si", 0.3335, 0.1668, 0.611], ["Si", 0.5027, 0.5004, 0.6134], ["Si", 0.6672, 0.8361, 0.6112], ["Si", 0.5012, 0.0012, 0.6114], ["Si", 0.6634, 0.3317, 0.6123], ["Si", 0.8334, 0.6713, 0.6113], ["Si", 0.8336, 0.1705, 0.6122], ["C", 0.1641, 0.6661, 0.5978], ["C", 0.3334, 0.9992, 0.5975], ["C", 0.1678, 0.1683, 0.5976], ["C", 0.3343, 0.5017, 0.5997], ["C", 0.5002, 0.835, 0.5977], ["C", 0.4996, 0.333, 0.5978], ["C", 0.6667, 0.669, 0.5979], ["C", 0.835, 0.0042, 0.5979], ["C", 0.6671, 0.1682, 0.5978], ["C", 0.8295, 0.5008, 0.5983], ["C", 0.0001, 0.8357, 0.597], ["C", 0.9994, 0.3355, 0.5983], ["Si", 0.1661, 0.6661, 0.5557], ["Si", 0.3334, 0.9997, 0.5555], ["Si", 0.167, 0.1672, 0.5556], ["Si", 0.3335, 0.5003, 0.5567], ["Si", 0.4998, 0.8334, 0.5557], ["Si", 0.5, 0.3334, 0.5558], ["Si", 0.6663, 0.6668, 0.5558], ["Si", 0.8337, 0.0011, 0.5556], ["Si", 0.6668, 0.167, 0.5556], ["Si", 0.8322, 0.4999, 0.5559], ["Si", 0.9999, 0.8337, 0.5552], ["Si", 1.0, 0.3338, 0.556], ["C", 0.1667, 0.5, 0.5416], ["C", 0.3333, 0.8333, 0.5416], ["C", 0.1667, 1.0, 0.5416], ["C", 0.3333, 0.3333, 0.5416], ["C", 0.5, 0.6667, 0.5416], ["C", 0.5, 0.1667, 0.5416], ["C", 0.6667, 0.5, 0.5416], ["C", 0.8333, 0.8333, 0.5416], ["C", 0.6667, 1.0, 0.5416], ["C", 0.8333, 0.3333, 0.5416], ["C", 0.0, 0.6667, 0.5416], ["C", 0.0, 0.1667, 0.5416], ["Si", 0.1667, 0.5, 0.4994], ["Si", 0.3333, 0.8333, 0.4994], ["Si", 0.1667, 1.0, 0.4994], ["Si", 0.3333, 0.3333, 0.4994], ["Si", 0.5, 0.6667, 0.4994], ["Si", 0.5, 0.1667, 0.4994], ["Si", 0.6667, 0.5, 0.4994], ["Si", 0.8333, 0.8333, 0.4994], ["Si", 0.6667, 1.0, 0.4994], ["Si", 0.8333, 0.3333, 0.4994], ["Si", 0.0, 0.6667, 0.4994], ["Si", 0.0, 0.1667, 0.4994], ["C", 0.1667, 0.6667, 0.4853], ["C", 0.3333, 0.0, 0.4853], ["C", 0.1667, 0.1667, 0.4853], ["C", 0.3333, 0.5, 0.4853], ["C", 0.5, 0.8333, 0.4853], ["C", 0.5, 0.3333, 0.4853], ["C", 0.6667, 0.6667, 0.4853], ["C", 0.8333, 0.0, 0.4853], ["C", 0.6667, 0.1667, 0.4853], ["C", 0.8333, 0.5, 0.4853], ["C", 0.0, 0.8333, 0.4853], ["C", 0.0, 0.3333, 0.4853], ["Si", 0.1667, 0.6667, 0.4431], ["Si", 0.3333, 0.0, 0.4431], ["Si", 0.1667, 0.1667, 0.4431], ["Si", 0.3333, 0.5, 0.4431], ["Si", 0.5, 0.8333, 0.4431], ["Si", 0.5, 0.3333, 0.4431], ["Si", 0.6667, 0.6667, 0.4431], ["Si", 0.8333, 0.0, 0.4431], ["Si", 0.6667, 0.1667, 0.4431], ["Si", 0.8333, 0.5, 0.4431], ["Si", 0.0, 0.8333, 0.4431], ["Si", 0.0, 0.3333, 0.4431], ["C", 1.0, 0.5, 0.4292], ["C", 0.1667, 0.8333, 0.4292], ["C", 0.0, 0.0, 0.4292], ["C", 0.1667, 0.3333, 0.4292], ["C", 0.3333, 0.6667, 0.4292], ["C", 0.3333, 0.1667, 0.4292], ["C", 0.5, 0.5, 0.4292], ["C", 0.6667, 0.8333, 0.4292], ["C", 0.5, 1.0, 0.4292], ["C", 0.6667, 0.3333, 0.4292], ["C", 0.8333, 0.6667, 0.4292], ["C", 0.8333, 0.1667, 0.4292], ["Si", 1.0, 0.5, 0.3869], ["Si", 0.1667, 0.8333, 0.3869], ["Si", 0.0, 0.0, 0.3869], ["Si", 0.1667, 0.3333, 0.3869], ["Si", 0.3333, 0.6667, 0.3869], ["Si", 0.3333, 0.1667, 0.3869], ["Si", 0.5, 0.5, 0.3869], ["Si", 0.6667, 0.8333, 0.3869], ["Si", 0.5, 1.0, 0.3869], ["Si", 0.6667, 0.3333, 0.3869], ["Si", 0.8333, 0.6667, 0.3869], ["Si", 0.8333, 0.1667, 0.3869], ["C", 0.1667, 0.6667, 0.3729], ["C", 0.3333, 0.0, 0.3729], ["C", 0.1667, 0.1667, 0.3729], ["C", 0.3333, 0.5, 0.3729], ["C", 0.5, 0.8333, 0.3729], ["C", 0.5, 0.3333, 0.3729], ["C", 0.6667, 0.6667, 0.3729], ["C", 0.8333, 0.0, 0.3729], ["C", 0.6667, 0.1667, 0.3729], ["C", 0.8333, 0.5, 0.3729], ["C", 0.0, 0.8333, 0.3729], ["C", 0.0, 0.3333, 0.3729], ["H", 0.1667, 0.6667, 0.349], ["H", 0.3333, 0.0, 0.349], ["H", 0.1667, 0.1667, 0.349], ["H", 0.3333, 0.5, 0.349], ["H", 0.5, 0.8333, 0.349], ["H", 0.5, 0.3333, 0.349], ["H", 0.6667, 0.6667, 0.349], ["H", 0.8333, 0.0, 0.349], ["H", 0.6667, 0.1667, 0.349], ["H", 0.8333, 0.5, 0.349], ["H", 0.0, 0.8333, 0.349], ["H", 0.0, 0.3333, 0.349], ["Si", 0.001, 0.5051, 0.0001], ["Si", 0.1705, 0.8404, 0.9981], ["Si", 0.003, 0.0046, 0.0002], ["Si", 0.1678, 0.3374, 0.0004], ["Si", 0.3372, 0.6706, 0.9989], ["Si", 0.3375, 0.1705, 0.001], ["Si", 0.5016, 0.5028, 0.9998], ["Si", 0.6678, 0.8346, 0.0007], ["Si", 0.5023, 0.0051, 0.9999], ["Si", 0.6675, 0.3382, 0.9995], ["Si", 0.8343, 0.6725, 0.9995], ["Si", 0.8375, 0.1728, 0.9989], ["C", 0.1705, 0.6725, 0.0126], ["C", 0.336, 0.0031, 0.0144], ["C", 0.1691, 0.1705, 0.0139], ["C", 0.3352, 0.5039, 0.0137], ["C", 0.5012, 0.837, 0.0135], ["C", 0.5018, 0.3369, 0.0143], ["C", 0.6674, 0.6688, 0.0145], ["C", 0.835, 0.0038, 0.0134], ["C", 0.6692, 0.1713, 0.0133], ["C", 0.8334, 0.5045, 0.0136], ["C", 0.0022, 0.8367, 0.0136], ["C", 0.0016, 0.3375, 0.0144], ["Si", 0.1676, 0.6679, 0.0555], ["Si", 0.3336, 0.0001, 0.0562], ["Si", 0.167, 0.1672, 0.0561], ["Si", 0.3336, 0.5008, 0.056], ["Si", 0.4998, 0.8338, 0.056], ["Si", 0.5006, 0.3341, 0.0563], ["Si", 0.6668, 0.6668, 0.0563], ["Si", 0.8338, 0.0008, 0.0559], ["Si", 0.6672, 0.1677, 0.0558], ["Si", 0.833, 0.5007, 0.0559], ["Si", 0.0005, 0.8337, 0.0558], ["Si", 0.0001, 0.3339, 0.0561], ["C", 0.1667, 0.5, 0.0701], ["C", 0.3333, 0.8333, 0.0701], ["C", 0.1667, 1.0, 0.0701], ["C", 0.3333, 0.3333, 0.0701], ["C", 0.5, 0.6667, 0.0701], ["C", 0.5, 0.1667, 0.0701], ["C", 0.6667, 0.5, 0.0701], ["C", 0.8333, 0.8333, 0.0701], ["C", 0.6667, 1.0, 0.0701], ["C", 0.8333, 0.3333, 0.0701], ["C", 0.0, 0.6667, 0.0701], ["C", 0.0, 0.1667, 0.0701], ["Si", 0.1667, 0.5, 0.1124], ["Si", 0.3333, 0.8333, 0.1124], ["Si", 0.1667, 1.0, 0.1124], ["Si", 0.3333, 0.3333, 0.1124], ["Si", 0.5, 0.6667, 0.1124], ["Si", 0.5, 0.1667, 0.1124], ["Si", 0.6667, 0.5, 0.1124], ["Si", 0.8333, 0.8333, 0.1124], ["Si", 0.6667, 1.0, 0.1124], ["Si", 0.8333, 0.3333, 0.1124], ["Si", 0.0, 0.6667, 0.1124], ["Si", 0.0, 0.1667, 0.1124], ["C", 0.1667, 0.6667, 0.1265], ["C", 0.3333, 0.0, 0.1265], ["C", 0.1667, 0.1667, 0.1265], ["C", 0.3333, 0.5, 0.1265], ["C", 0.5, 0.8333, 0.1265], ["C", 0.5, 0.3333, 0.1265], ["C", 0.6667, 0.6667, 0.1265], ["C", 0.8333, 0.0, 0.1265], ["C", 0.6667, 0.1667, 0.1265], ["C", 0.8333, 0.5, 0.1265], ["C", 0.0, 0.8333, 0.1265], ["C", 0.0, 0.3333, 0.1265], ["Si", 0.1667, 0.6667, 0.1686], ["Si", 0.3333, 0.0, 0.1686], ["Si", 0.1667, 0.1667, 0.1686], ["Si", 0.3333, 0.5, 0.1686], ["Si", 0.5, 0.8333, 0.1686], ["Si", 0.5, 0.3333, 0.1686], ["Si", 0.6667, 0.6667, 0.1686], ["Si", 0.8333, 0.0, 0.1686], ["Si", 0.6667, 0.1667, 0.1686], ["Si", 0.8333, 0.5, 0.1686], ["Si", 0.0, 0.8333, 0.1686], ["Si", 0.0, 0.3333, 0.1686], ["C", 1.0, 0.5, 0.1826], ["C", 0.1667, 0.8333, 0.1826], ["C", 0.0, 0.0, 0.1826], ["C", 0.1667, 0.3333, 0.1826], ["C", 0.3333, 0.6667, 0.1826], ["C", 0.3333, 0.1667, 0.1826], ["C", 0.5, 0.5, 0.1826], ["C", 0.6667, 0.8333, 0.1826], ["C", 0.5, 1.0, 0.1826], ["C", 0.6667, 0.3333, 0.1826], ["C", 0.8333, 0.6667, 0.1826], ["C", 0.8333, 0.1667, 0.1826], ["Si", 1.0, 0.5, 0.2248], ["Si", 0.1667, 0.8333, 0.2248], ["Si", 0.0, 0.0, 0.2248], ["Si", 0.1667, 0.3333, 0.2248], ["Si", 0.3333, 0.6667, 0.2248], ["Si", 0.3333, 0.1667, 0.2248], ["Si", 0.5, 0.5, 0.2248], ["Si", 0.6667, 0.8333, 0.2248], ["Si", 0.5, 1.0, 0.2248], ["Si", 0.6667, 0.3333, 0.2248], ["Si", 0.8333, 0.6667, 0.2248], ["Si", 0.8333, 0.1667, 0.2248], ["C", 0.1667, 0.6667, 0.2389], ["C", 0.3333, 0.0, 0.2389], ["C", 0.1667, 0.1667, 0.2389], ["C", 0.3333, 0.5, 0.2389], ["C", 0.5, 0.8333, 0.2389], ["C", 0.5, 0.3333, 0.2389], ["C", 0.6667, 0.6667, 0.2389], ["C", 0.8333, 0.0, 0.2389], ["C", 0.6667, 0.1667, 0.2389], ["C", 0.8333, 0.5, 0.2389], ["C", 0.0, 0.8333, 0.2389], ["C", 0.0, 0.3333, 0.2389], ["H", 0.1667, 0.6667, 0.2628], ["H", 0.3333, 0.0, 0.2628], ["H", 0.1667, 0.1667, 0.2628], ["H", 0.3333, 0.5, 0.2628], ["H", 0.5, 0.8333, 0.2628], ["H", 0.5, 0.3333, 0.2628], ["H", 0.6667, 0.6667, 0.2628], ["H", 0.8333, 0.0, 0.2628], ["H", 0.6667, 0.1667, 0.2628], ["H", 0.8333, 0.5, 0.2628], ["H", 0.0, 0.8333, 0.2628], ["H", 0.0, 0.3333, 0.2628], ["O", 0.2208, 0.8484, 0.8672], ["O", 0.7372, 0.34, 0.7504], ["O", 0.4962, 0.045, 0.7652], ["Ga", 0.2438, 0.8182, 0.8269], ["Ga", 0.888, 0.5977, 0.8284], ["Ga", 0.7664, 0.1157, 0.898], ["O", 0.088, 0.6718, 0.8103], ["O", 0.8448, 0.5852, 0.7859], ["Ga", 0.6376, 0.4896, 0.6792], ["O", 0.9779, 0.5007, 0.6485], ["O", 0.4922, 0.3193, 0.6992], ["O", 0.2173, 0.4809, 0.8555], ["Ga", 0.6606, 0.1563, 0.7395], ["Ga", 0.0685, 0.9513, 0.7279], ["O", 0.9238, 0.7544, 0.8533], ["O", 0.3542, 0.673, 0.9613], ["O", 0.5082, 0.0078, 0.6485], ["Ga", 0.028, 0.6477, 0.7694], ["Sc", 0.8351, 0.8537, 0.9347], ["O", 0.3417, 0.1637, 0.9643], ["O", 0.7566, 0.8847, 0.8545], ["O", 0.0253, 0.9069, 0.9132], ["O", 0.9133, 0.1771, 0.8681], ["O", 0.4036, 0.3385, 0.8578], ["Ga", 0.1486, 0.5157, 0.7114], ["O", 0.2499, 0.1128, 0.7508], ["O", 0.5614, 0.0577, 0.903], ["Ga", 0.8437, 0.1768, 0.7969], ["Ga", 0.303, 0.1524, 0.8378], ["Ga", 0.1522, 0.443, 0.7784], ["O", 0.5203, 0.496, 0.6488], ["O", 0.006, 0.002, 0.6481], ["O", 0.4301, 0.8547, 0.8366], ["Sc", 0.5363, 0.8693, 0.9361], ["O", 0.1646, 0.3422, 0.9637], ["O", 0.7188, 0.6773, 0.9056], ["Ga", 0.173, 0.0053, 0.6704], ["Ga", 0.6642, 0.418, 0.7753], ["Ga", 0.7184, 0.6953, 0.8643], ["O", 0.3088, 0.1243, 0.9104], ["O", 0.6562, 0.3403, 0.9624], ["O", 0.3259, 0.9916, 0.6922], ["Ga", 0.4219, 0.9412, 0.8753], ["Sc", 0.0047, 0.3956, 0.8728], ["Ga", 0.3047, 0.9831, 0.7628], ["O", 0.6745, 0.0648, 0.8188], ["O", 0.5779, 0.7539, 0.7435], ["O", 0.3332, 0.1535, 0.6477], ["O", 0.9962, 0.8381, 0.6934], ["O", 0.5963, 0.2968, 0.809], ["O", 0.9874, 0.3449, 0.6987], ["O", 0.6797, 0.8507, 0.6476], ["O", 0.9926, 0.3582, 0.8023], ["Ga", 0.4877, 0.1642, 0.676], ["Sc", 0.6336, 0.3532, 0.8558], ["O", 0.5207, 0.4576, 0.761], ["O", 0.9423, 0.9541, 0.755], ["Ga", 0.5165, 0.6196, 0.7744], ["O", 0.8273, 0.1735, 0.6497], ["O", 0.2619, 0.2612, 0.8107], ["O", 0.9372, 0.0728, 0.807], ["O", 0.1643, 0.3088, 0.7539], ["Sc", 0.509, 0.1752, 0.9351], ["Ga", 0.1716, 0.0111, 0.9425], ["O", 0.8208, 0.9905, 0.6938], ["Ga", 0.325, 0.8217, 0.6755], ["Sc", 0.3344, 0.3168, 0.7261], ["Ga", 0.5066, 0.6849, 0.7052], ["Ga", 0.5233, 0.0979, 0.8094], ["O", 0.6558, 0.3175, 0.6497], ["O", 0.1286, 0.8299, 0.751], ["O", 0.6856, 0.5429, 0.8389], ["O", 0.4954, 0.8458, 0.6948], ["O", 0.0091, 0.0058, 0.9633], ["O", 0.3412, 0.5478, 0.7955], ["Ga", 0.9545, 0.3529, 0.9411], ["Ga", 0.0733, 0.8834, 0.8765], ["O", 0.4099, 0.7762, 0.8983], ["Sc", 0.1109, 0.1405, 0.7794], ["O", 0.8221, 0.6786, 0.9627], ["O", 0.1573, 0.833, 0.6477], ["O", 0.5071, 0.0098, 0.9626], ["O", 0.8458, 0.184, 0.9626], ["Ga", 0.3834, 0.3156, 0.8989], ["O", 0.1529, 0.6765, 0.695], ["O", 0.7731, 0.0895, 0.7588], ["O", 0.4582, 0.1189, 0.8513], ["O", 0.6654, 0.8295, 0.9642], ["O", 0.1187, 0.5559, 0.7519], ["O", 0.1477, 0.3134, 0.6488], ["O", 0.2987, 0.994, 0.806], ["O", 0.5031, 0.501, 0.9634], ["Ga", 0.2691, 0.499, 0.94], ["O", 0.8439, 0.6877, 0.6482], ["O", 0.1135, 0.454, 0.914], ["O", 0.8351, 0.3046, 0.9076], ["O", 0.3817, 0.4843, 0.9092], ["O", 0.1498, 0.1272, 0.7006], ["Ga", 0.8195, 0.83, 0.6742], ["O", 0.1784, 0.8603, 0.9621], ["Ga", 0.6618, 0.9938, 0.6744], ["Ga", 0.9879, 0.6617, 0.6745], ["Ga", 0.9391, 0.0438, 0.8469], ["Sc", 0.009, 0.1817, 0.6789], ["O", 0.3303, 0.6876, 0.6486], ["Ga", 0.3711, 0.6096, 0.8797], ["Sc", 0.661, 0.5194, 0.9372], ["O", 0.6656, 0.6674, 0.6947], ["O", 0.5768, 0.3554, 0.9046], ["O", 0.1159, 0.0506, 0.8546], ["O", 0.8169, 0.504, 0.6918], ["O", 0.6591, 0.159, 0.6969], ["O", 0.6555, 0.7871, 0.7953], ["Ga", 0.3437, 0.4467, 0.8311], ["Ga", 0.7507, 0.9037, 0.7598], ["O", 0.3284, 0.5139, 0.7121], ["Ga", 0.8324, 0.3455, 0.6764], ["Ga", 0.6025, 0.8493, 0.829], ["O", 0.7355, 0.9516, 0.9149], ["O", 0.8604, 0.4409, 0.8525], ["O", 0.9969, 0.5074, 0.9641], ["O", 0.5086, 0.6437, 0.8499]]}, "structure_after_r2scan": {"lattice_angstrom": [[9.228, 5.328, 0.0], [-9.228, 5.328, 0.0], [0.0, 0.0, 44.795]], "sites_fractional": [["Si", 0.9959, 0.4977, 0.6119], ["Si", 0.1636, 0.8293, 0.6104], ["Si", 0.0004, 0.9994, 0.6108], ["Si", 0.1648, 0.3303, 0.6134], ["Si", 0.3315, 0.6666, 0.6131], ["Si", 0.3322, 0.1635, 0.6111], ["Si", 0.5013, 0.497, 0.6134], ["Si", 0.6657, 0.8324, 0.611], ["Si", 0.5, 0.9979, 0.6112], ["Si", 0.6622, 0.3286, 0.612], ["Si", 0.8322, 0.6676, 0.6111], ["Si", 0.8324, 0.167, 0.612], ["C", 0.1634, 0.6632, 0.5978], ["C", 0.3324, 0.9965, 0.5976], ["C", 0.1668, 0.1655, 0.5977], ["C", 0.3332, 0.4988, 0.5999], ["C", 0.4992, 0.832, 0.5978], ["C", 0.4982, 0.33, 0.5979], ["C", 0.6655, 0.6658, 0.5979], ["C", 0.8337, 0.0009, 0.598], ["C", 0.666, 0.1653, 0.5978], ["C", 0.8289, 0.4979, 0.5983], ["C", 0.9991, 0.8327, 0.5971], ["C", 0.9988, 0.3327, 0.5984], ["Si", 0.166, 0.6657, 0.5557], ["Si", 0.3333, 0.9992, 0.5554], ["Si", 0.1669, 0.1667, 0.5557], ["Si", 0.3333, 0.4997, 0.5567], ["Si", 0.4997, 0.8329, 0.5557], ["Si", 0.4997, 0.3328, 0.5557], ["Si", 0.6661, 0.6663, 0.5557], ["Si", 0.8336, 0.0006, 0.5556], ["Si", 0.6667, 0.1665, 0.5556], ["Si", 0.8321, 0.4994, 0.5558], ["Si", 0.9998, 0.8332, 0.5552], ["Si", 0.9999, 0.3333, 0.556], ["C", 0.1667, 0.5, 0.5416], ["C", 0.3333, 0.8333, 0.5416], ["C", 0.1667, 1.0, 0.5416], ["C", 0.3333, 0.3333, 0.5416], ["C", 0.5, 0.6667, 0.5416], ["C", 0.5, 0.1667, 0.5416], ["C", 0.6667, 0.5, 0.5416], ["C", 0.8333, 0.8333, 0.5416], ["C", 0.6667, 1.0, 0.5416], ["C", 0.8333, 0.3333, 0.5416], ["C", 0.0, 0.6667, 0.5416], ["C", 0.0, 0.1667, 0.5416], ["Si", 0.1667, 0.5, 0.4994], ["Si", 0.3333, 0.8333, 0.4994], ["Si", 0.1667, 1.0, 0.4994], ["Si", 0.3333, 0.3333, 0.4994], ["Si", 0.5, 0.6667, 0.4994], ["Si", 0.5, 0.1667, 0.4994], ["Si", 0.6667, 0.5, 0.4994], ["Si", 0.8333, 0.8333, 0.4994], ["Si", 0.6667, 1.0, 0.4994], ["Si", 0.8333, 0.3333, 0.4994], ["Si", 0.0, 0.6667, 0.4994], ["Si", 0.0, 0.1667, 0.4994], ["C", 0.1667, 0.6667, 0.4853], ["C", 0.3333, 0.0, 0.4853], ["C", 0.1667, 0.1667, 0.4853], ["C", 0.3333, 0.5, 0.4853], ["C", 0.5, 0.8333, 0.4853], ["C", 0.5, 0.3333, 0.4853], ["C", 0.6667, 0.6667, 0.4853], ["C", 0.8333, 0.0, 0.4853], ["C", 0.6667, 0.1667, 0.4853], ["C", 0.8333, 0.5, 0.4853], ["C", 0.0, 0.8333, 0.4853], ["C", 0.0, 0.3333, 0.4853], ["Si", 0.1667, 0.6667, 0.4431], ["Si", 0.3333, 0.0, 0.4431], ["Si", 0.1667, 0.1667, 0.4431], ["Si", 0.3333, 0.5, 0.4431], ["Si", 0.5, 0.8333, 0.4431], ["Si", 0.5, 0.3333, 0.4431], ["Si", 0.6667, 0.6667, 0.4431], ["Si", 0.8333, 0.0, 0.4431], ["Si", 0.6667, 0.1667, 0.4431], ["Si", 0.8333, 0.5, 0.4431], ["Si", 0.0, 0.8333, 0.4431], ["Si", 0.0, 0.3333, 0.4431], ["C", 1.0, 0.5, 0.4292], ["C", 0.1667, 0.8333, 0.4292], ["C", 0.0, 0.0, 0.4292], ["C", 0.1667, 0.3333, 0.4292], ["C", 0.3333, 0.6667, 0.4292], ["C", 0.3333, 0.1667, 0.4292], ["C", 0.5, 0.5, 0.4292], ["C", 0.6667, 0.8333, 0.4292], ["C", 0.5, 1.0, 0.4292], ["C", 0.6667, 0.3333, 0.4292], ["C", 0.8333, 0.6667, 0.4292], ["C", 0.8333, 0.1667, 0.4292], ["Si", 1.0, 0.5, 0.3869], ["Si", 0.1667, 0.8333, 0.3869], ["Si", 0.0, 0.0, 0.3869], ["Si", 0.1667, 0.3333, 0.3869], ["Si", 0.3333, 0.6667, 0.3869], ["Si", 0.3333, 0.1667, 0.3869], ["Si", 0.5, 0.5, 0.3869], ["Si", 0.6667, 0.8333, 0.3869], ["Si", 0.5, 1.0, 0.3869], ["Si", 0.6667, 0.3333, 0.3869], ["Si", 0.8333, 0.6667, 0.3869], ["Si", 0.8333, 0.1667, 0.3869], ["C", 0.1667, 0.6667, 0.3729], ["C", 0.3333, 0.0, 0.3729], ["C", 0.1667, 0.1667, 0.3729], ["C", 0.3333, 0.5, 0.3729], ["C", 0.5, 0.8333, 0.3729], ["C", 0.5, 0.3333, 0.3729], ["C", 0.6667, 0.6667, 0.3729], ["C", 0.8333, 0.0, 0.3729], ["C", 0.6667, 0.1667, 0.3729], ["C", 0.8333, 0.5, 0.3729], ["C", 0.0, 0.8333, 0.3729], ["C", 0.0, 0.3333, 0.3729], ["H", 0.1667, 0.6667, 0.349], ["H", 0.3333, 0.0, 0.349], ["H", 0.1667, 0.1667, 0.349], ["H", 0.3333, 0.5, 0.349], ["H", 0.5, 0.8333, 0.349], ["H", 0.5, 0.3333, 0.349], ["H", 0.6667, 0.6667, 0.349], ["H", 0.8333, 0.0, 0.349], ["H", 0.6667, 0.1667, 0.349], ["H", 0.8333, 0.5, 0.349], ["H", 0.0, 0.8333, 0.349], ["H", 0.0, 0.3333, 0.349], ["Si", 0.9995, 0.5019, 0.9999], ["Si", 0.1691, 0.837, 0.9984], ["Si", 0.0014, 0.0014, 0.0002], ["Si", 0.1658, 0.3343, 0.0005], ["Si", 0.3358, 0.6672, 0.999], ["Si", 0.336, 0.1673, 0.0011], ["Si", 0.5002, 0.4996, 0.0], ["Si", 0.6673, 0.832, 0.0011], ["Si", 0.5011, 0.0014, 0.0004], ["Si", 0.6661, 0.3342, 0.9999], ["Si", 0.8329, 0.6687, 0.9999], ["Si", 0.8364, 0.1696, 0.9992], ["C", 0.1691, 0.6692, 0.0125], ["C", 0.3351, 0.0004, 0.0144], ["C", 0.168, 0.168, 0.0137], ["C", 0.3339, 0.5009, 0.0136], ["C", 0.5003, 0.8339, 0.0135], ["C", 0.5008, 0.3342, 0.0144], ["C", 0.6662, 0.6661, 0.0146], ["C", 0.8343, 0.0013, 0.0135], ["C", 0.6682, 0.1681, 0.0134], ["C", 0.8326, 0.5015, 0.0136], ["C", 0.001, 0.834, 0.0136], ["C", 0.0006, 0.3351, 0.0144], ["Si", 0.1674, 0.6674, 0.0554], ["Si", 0.3336, 0.9997, 0.0562], ["Si", 0.1667, 0.1668, 0.0561], ["Si", 0.3333, 0.5003, 0.056], ["Si", 0.4995, 0.8332, 0.0561], ["Si", 0.5002, 0.3335, 0.0563], ["Si", 0.6665, 0.6662, 0.0563], ["Si", 0.8337, 0.0003, 0.0559], ["Si", 0.667, 0.1671, 0.0559], ["Si", 0.8329, 0.5002, 0.0559], ["Si", 0.0, 0.8331, 0.0558], ["Si", 0.9999, 0.3335, 0.0561], ["C", 0.1667, 0.5, 0.0701], ["C", 0.3333, 0.8333, 0.0701], ["C", 0.1667, 1.0, 0.0701], ["C", 0.3333, 0.3333, 0.0701], ["C", 0.5, 0.6667, 0.0701], ["C", 0.5, 0.1667, 0.0701], ["C", 0.6667, 0.5, 0.0701], ["C", 0.8333, 0.8333, 0.0701], ["C", 0.6667, 1.0, 0.0701], ["C", 0.8333, 0.3333, 0.0701], ["C", 0.0, 0.6667, 0.0701], ["C", 0.0, 0.1667, 0.0701], ["Si", 0.1667, 0.5, 0.1124], ["Si", 0.3333, 0.8333, 0.1124], ["Si", 0.1667, 1.0, 0.1124], ["Si", 0.3333, 0.3333, 0.1124], ["Si", 0.5, 0.6667, 0.1124], ["Si", 0.5, 0.1667, 0.1124], ["Si", 0.6667, 0.5, 0.1124], ["Si", 0.8333, 0.8333, 0.1124], ["Si", 0.6667, 1.0, 0.1124], ["Si", 0.8333, 0.3333, 0.1124], ["Si", 0.0, 0.6667, 0.1124], ["Si", 0.0, 0.1667, 0.1124], ["C", 0.1667, 0.6667, 0.1265], ["C", 0.3333, 0.0, 0.1265], ["C", 0.1667, 0.1667, 0.1265], ["C", 0.3333, 0.5, 0.1265], ["C", 0.5, 0.8333, 0.1265], ["C", 0.5, 0.3333, 0.1265], ["C", 0.6667, 0.6667, 0.1265], ["C", 0.8333, 0.0, 0.1265], ["C", 0.6667, 0.1667, 0.1265], ["C", 0.8333, 0.5, 0.1265], ["C", 0.0, 0.8333, 0.1265], ["C", 0.0, 0.3333, 0.1265], ["Si", 0.1667, 0.6667, 0.1686], ["Si", 0.3333, 0.0, 0.1686], ["Si", 0.1667, 0.1667, 0.1686], ["Si", 0.3333, 0.5, 0.1686], ["Si", 0.5, 0.8333, 0.1686], ["Si", 0.5, 0.3333, 0.1686], ["Si", 0.6667, 0.6667, 0.1686], ["Si", 0.8333, 0.0, 0.1686], ["Si", 0.6667, 0.1667, 0.1686], ["Si", 0.8333, 0.5, 0.1686], ["Si", 0.0, 0.8333, 0.1686], ["Si", 0.0, 0.3333, 0.1686], ["C", 1.0, 0.5, 0.1826], ["C", 0.1667, 0.8333, 0.1826], ["C", 0.0, 0.0, 0.1826], ["C", 0.1667, 0.3333, 0.1826], ["C", 0.3333, 0.6667, 0.1826], ["C", 0.3333, 0.1667, 0.1826], ["C", 0.5, 0.5, 0.1826], ["C", 0.6667, 0.8333, 0.1826], ["C", 0.5, 1.0, 0.1826], ["C", 0.6667, 0.3333, 0.1826], ["C", 0.8333, 0.6667, 0.1826], ["C", 0.8333, 0.1667, 0.1826], ["Si", 1.0, 0.5, 0.2248], ["Si", 0.1667, 0.8333, 0.2248], ["Si", 0.0, 0.0, 0.2248], ["Si", 0.1667, 0.3333, 0.2248], ["Si", 0.3333, 0.6667, 0.2248], ["Si", 0.3333, 0.1667, 0.2248], ["Si", 0.5, 0.5, 0.2248], ["Si", 0.6667, 0.8333, 0.2248], ["Si", 0.5, 1.0, 0.2248], ["Si", 0.6667, 0.3333, 0.2248], ["Si", 0.8333, 0.6667, 0.2248], ["Si", 0.8333, 0.1667, 0.2248], ["C", 0.1667, 0.6667, 0.2389], ["C", 0.3333, 0.0, 0.2389], ["C", 0.1667, 0.1667, 0.2389], ["C", 0.3333, 0.5, 0.2389], ["C", 0.5, 0.8333, 0.2389], ["C", 0.5, 0.3333, 0.2389], ["C", 0.6667, 0.6667, 0.2389], ["C", 0.8333, 0.0, 0.2389], ["C", 0.6667, 0.1667, 0.2389], ["C", 0.8333, 0.5, 0.2389], ["C", 0.0, 0.8333, 0.2389], ["C", 0.0, 0.3333, 0.2389], ["H", 0.1667, 0.6667, 0.2628], ["H", 0.3333, 0.0, 0.2628], ["H", 0.1667, 0.1667, 0.2628], ["H", 0.3333, 0.5, 0.2628], ["H", 0.5, 0.8333, 0.2628], ["H", 0.5, 0.3333, 0.2628], ["H", 0.6667, 0.6667, 0.2628], ["H", 0.8333, 0.0, 0.2628], ["H", 0.6667, 0.1667, 0.2628], ["H", 0.8333, 0.5, 0.2628], ["H", 0.0, 0.8333, 0.2628], ["H", 0.0, 0.3333, 0.2628], ["O", 0.2201, 0.8341, 0.8675], ["O", 0.7367, 0.3216, 0.7519], ["O", 0.4926, 0.0319, 0.7643], ["Ga", 0.2433, 0.8015, 0.8274], ["Ga", 0.8846, 0.5801, 0.8289], ["Ga", 0.7657, 0.1049, 0.8984], ["O", 0.0861, 0.6569, 0.8106], ["O", 0.8414, 0.5681, 0.7866], ["Ga", 0.6355, 0.4797, 0.6784], ["O", 0.977, 0.4951, 0.6485], ["O", 0.4897, 0.3093, 0.6989], ["O", 0.2157, 0.465, 0.8555], ["Ga", 0.6581, 0.1406, 0.7389], ["Ga", 0.065, 0.938, 0.7277], ["O", 0.9217, 0.7346, 0.8546], ["O", 0.3543, 0.6685, 0.9613], ["O", 0.5062, 0.0021, 0.6487], ["Ga", 0.0244, 0.6329, 0.7699], ["Sc", 0.8333, 0.8443, 0.9353], ["O", 0.3398, 0.1588, 0.9643], ["O", 0.7549, 0.8677, 0.8539], ["O", 0.0234, 0.8967, 0.9133], ["O", 0.9131, 0.1623, 0.8686], ["O", 0.3991, 0.3223, 0.8579], ["Ga", 0.1451, 0.5055, 0.711], ["O", 0.2451, 0.0962, 0.7505], ["O", 0.559, 0.0462, 0.9034], ["Ga", 0.839, 0.1594, 0.7963], ["Ga", 0.3005, 0.137, 0.8382], ["Ga", 0.1472, 0.4267, 0.778], ["O", 0.5175, 0.49, 0.6489], ["O", 0.0032, 0.9956, 0.6482], ["O", 0.4277, 0.8351, 0.8375], ["Sc", 0.5347, 0.8604, 0.9368], ["O", 0.1603, 0.3393, 0.9637], ["O", 0.7168, 0.6661, 0.9061], ["Ga", 0.1699, 0.997, 0.6699], ["Ga", 0.6611, 0.4022, 0.7755], ["Ga", 0.7171, 0.6798, 0.865], ["O", 0.3064, 0.1137, 0.9106], ["O", 0.6527, 0.3326, 0.9627], ["O", 0.3229, 0.9829, 0.6923], ["Ga", 0.4211, 0.9258, 0.8757], ["Sc", 0.0048, 0.3818, 0.8732], ["Ga", 0.3005, 0.9668, 0.7623], ["O", 0.6688, 0.0472, 0.8181], ["O", 0.5715, 0.7368, 0.743], ["O", 0.3305, 0.1471, 0.6479], ["O", 0.9927, 0.8279, 0.6932], ["O", 0.5918, 0.2816, 0.8093], ["O", 0.9834, 0.3351, 0.6987], ["O", 0.6757, 0.8429, 0.6477], ["O", 0.9889, 0.3401, 0.8019], ["Ga", 0.4849, 0.1548, 0.6753], ["Sc", 0.6314, 0.336, 0.8563], ["O", 0.5177, 0.4411, 0.7612], ["O", 0.9377, 0.9379, 0.7549], ["Ga", 0.5116, 0.6029, 0.7738], ["O", 0.8254, 0.1676, 0.6498], ["O", 0.2596, 0.2431, 0.8105], ["O", 0.9343, 0.0577, 0.807], ["O", 0.1611, 0.2928, 0.7539], ["Sc", 0.5059, 0.1651, 0.9361], ["Ga", 0.1687, 0.0036, 0.9427], ["O", 0.8169, 0.9807, 0.6937], ["Ga", 0.3213, 0.8129, 0.6754], ["Sc", 0.3296, 0.3024, 0.7254], ["Ga", 0.5018, 0.6726, 0.7042], ["Ga", 0.5198, 0.0835, 0.8088], ["O", 0.6538, 0.3126, 0.6497], ["O", 0.122, 0.8146, 0.7514], ["O", 0.683, 0.5255, 0.8402], ["O", 0.4917, 0.836, 0.695], ["O", 0.0068, 0.0003, 0.9632], ["O", 0.3366, 0.53, 0.7951], ["Ga", 0.9601, 0.3472, 0.9416], ["Ga", 0.0714, 0.8673, 0.8771], ["O", 0.4103, 0.7619, 0.8985], ["Sc", 0.107, 0.1243, 0.7793], ["O", 0.819, 0.6708, 0.963], ["O", 0.1553, 0.8261, 0.6478], ["O", 0.5057, 0.0026, 0.9629], ["O", 0.8455, 0.1786, 0.9628], ["Ga", 0.383, 0.3042, 0.899], ["O", 0.1499, 0.6674, 0.6952], ["O", 0.7679, 0.071, 0.7584], ["O", 0.4554, 0.1026, 0.8513], ["O", 0.6658, 0.8261, 0.9645], ["O", 0.1157, 0.5425, 0.752], ["O", 0.1457, 0.3081, 0.649], ["O", 0.2992, 0.9752, 0.8056], ["O", 0.5008, 0.4956, 0.9634], ["Ga", 0.2733, 0.4942, 0.94], ["O", 0.8409, 0.6801, 0.6482], ["O", 0.1172, 0.4491, 0.9137], ["O", 0.8396, 0.2943, 0.9077], ["O", 0.3808, 0.4722, 0.9091], ["O", 0.1461, 0.1169, 0.7006], ["Ga", 0.8151, 0.8204, 0.6738], ["O", 0.1771, 0.8551, 0.9623], ["Ga", 0.6579, 0.9841, 0.674], ["Ga", 0.985, 0.6528, 0.6741], ["Ga", 0.9363, 0.0287, 0.8469], ["Sc", 0.0062, 0.1728, 0.6781], ["O", 0.3288, 0.682, 0.6487], ["Ga", 0.3698, 0.5956, 0.8794], ["Sc", 0.6596, 0.5096, 0.938], ["O", 0.6628, 0.6571, 0.6947], ["O", 0.5752, 0.3439, 0.9049], ["O", 0.112, 0.032, 0.8543], ["O", 0.8146, 0.4946, 0.6918], ["O", 0.6563, 0.1489, 0.6967], ["O", 0.6512, 0.77, 0.7947], ["Ga", 0.3398, 0.4297, 0.8308], ["Ga", 0.7455, 0.8857, 0.7589], ["O", 0.3239, 0.5019, 0.7122], ["Ga", 0.831, 0.3375, 0.6756], ["Ga", 0.5997, 0.8308, 0.8287], ["O", 0.7327, 0.9395, 0.9146], ["O", 0.8574, 0.4231, 0.8526], ["O", 0.9933, 0.5012, 0.9639], ["O", 0.5062, 0.6271, 0.8496]]}, "definitions": "The barrier for holes is the channel's valence edge less the insulator's, and that for electrons is the insulator's conduction edge less the channel's. By our own rule, the glass's valence edge passes over one filled level for every 20 anions, which in oxides usually puts it 0.2 to 0.7 eV under the highest, and with nitrogen can put it further. Its conduction edge passes over up to as many empty levels that are spread over fewer than ten atoms.", "run_times": ["r²SCAN and HSE06 on the channel's crystal (8 atoms): 8 s on 16 vCPUs (Intel Xeon).", "melt, quench and vibrations of the glass with PET-MAD, 6 runs (125 atoms): 1,047 to 1,181 s each on 4 vCPUs (Intel Xeon).", "r²SCAN relaxation of the glass in the DFT code, 6 runs (125 atoms): 151 to 430 s each on 16 vCPUs (AMD EPYC, Intel Xeon).", "levels of the glass in the DFT code, once with HSE06 and twice with dielectric-dependent PBE0, 6 runs (125 atoms): 502 to 1,189 s each on 16 vCPUs (AMD EPYC, Intel Xeon).", "melt and quench of the insulator on the channel with PET-MAD, 10 runs (290 atoms): 743 to 1,878 s each on 16 vCPUs (AMD EPYC, Intel Xeon).", "r²SCAN relaxation of the stack in the DFT code, 10 runs (386 atoms): 214 to 629 s each on 16 vCPUs (AMD EPYC, Intel Xeon)."]}